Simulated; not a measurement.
{"formula": "Cu3As", "space_group": "Pm-3m", "property": "electric field gradients and quadrupole couplings", "method": {"name": "r²SCAN", "program": "dft", "known_error": "In our tests on 74 crystals, 83 quadrupole couplings of various elements lay typically 10% from the measured ones, and within 25% four times in five, though small ones can be far off."}, "notes": ["The gradients are for atoms at rest. Vzz is the tensor's principal value of largest size. A coupling is the size of eQVzz/h, for the isotope's tabulated quadrupole moment Q (Stone, IAEA, INDC(NDS)-0833, 2021)."], "caution": "The crystal's structure or ground state is in some doubt; see the notes after the results.", "values": {"sites": {"Cu": {"Vzz_1e21_V_per_m2": -1.56, "asymmetry": 0.0, "Vzz_axis": "along ⟨100⟩", "isotope": "63Cu", "quadrupole_coupling_size_MHz": 8.32, "highest_NQR_line_MHz": 4.16}, "As": {"Vzz_1e21_V_per_m2": 0.0}}}, "structure": {"cell": {"a": 3.706}, "sites": [["Cu", "3c", 0, 0.5, 0.5], ["As", "1a", 0, 0, 0]], "relaxed_in": "r²SCAN", "starting_structure": "a calculated one from the Materials Project"}, "ground_state": {"method": "r²SCAN", "program": "dft", "energy_above_hull_meV_per_atom": 46, "magnetic_order": "none"}, "notes_on_the_results": {"notes": ["Among the atoms of Cu, Vzz lies along 3 different directions.", "By Löwdin's projections, Cu's d orbitals hold 9.77 electrons, and dxy + dx²−y² − (dxz + dyz)/2 − dz² is −0.03, with z along the axis of Vzz. These counts move charge from anions to cations, so they compare only between sites with like neighbours, and to about 0.03 electron. A positive imbalance makes Vzz more positive, but uneven p orbitals, which aren't counted, often outweigh it.", "The remaining notes are on the crystal's structure and ground state.", "Another structure of this formula, a measured one (COD 9008266) in space group I-43d, lies 39 meV per atom below the crystal."]}, "run_times": {"this_property": ["r²SCAN single point with electric field gradients, 2 runs (4 atoms): 22 s (8,788 k-points) and 40 s (18,522 k-points) on 4 vCPUs (Intel Xeon).", "r²SCAN single point (4 atoms, 4,394 k-points): 10 s on 4 vCPUs (Intel Xeon).", "Together these used 4.8 vCPU-minutes."]}}